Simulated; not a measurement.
{"formula": "La3BeAlS7", "space_group": "P6_3", "property": "point defect", "of": {"defect": "Al on Be's site"}, "method": {"name": "r²SCAN supercell at one k-point, searched from several starting structures in PBEsol, corrected for its size, and set against HSE06's band edges", "program": "VASP 6.6.1, with our DFT code for the band edges and the permittivity, and pydefect 0.10.1 for the correction"}, "notes": ["Charges from +1 to −1 were calculated, in a supercell of 48 atoms whose images lie 10.2 Å apart. There, at one mean-value k-point, away from Γ, VASP relaxed ten defect structures with PBEsol, and then, with r²SCAN, the best at each charge that the defect held. A relaxation stops, often at its first step in the second functional, once it is predicted to gain under 4 meV more in the first or 8 meV in the second, and that gain is counted. One that runs out of steps may have up to 50 meV left. The size correction (after Kumagai and Oba) uses a static permittivity of 16.6 to 19.7 by axis.", "The remaining notes are on the crystal's structure and ground state.", "The gap in r²SCAN is typically 20 to 30% too narrow, by our tests."], "caution": "Some of these results are doubtful; see the notes after them.", "structure": {"cell": {"a": 10.198, "c": 5.989}, "sites": [["La", "6c", 0.1411, 0.3916, 0], ["Be", "2b", "1/3", "2/3", 0.4126], ["Al", "2a", 0, 0, 0.2956], ["S", "2b", "1/3", "2/3", 0.7633], ["S", "6c", 0.0785, 0.2153, 0.5527], ["S", "6c", 0.1125, 0.5925, 0.2845]], "relaxed_in": "r²SCAN", "starting_structure": "a calculated one from the Materials Project"}, "values": {"host_band_gap_eV": 3.01, "stable_charges": [1, 0], "transition_levels": [{"charges": "+1/0", "above_valence_band_eV": 2.96, "below_conduction_band_eV": 0.05, "kind": "shallow donor"}], "formation_energy_with_fermi_level_at_valence_band_top_eV": {"+1": -2.47, "0": 0.49}, "formation_energy_with_fermi_level_in_mid_gap_eV": -0.97, "growth_for_these_energies": {"favours_the_defect": "most", "chemical_potentials_from_elements_at_0_K_eV": {"Al": 0.0, "Be": -0.14}, "in_equilibrium_with": ["the phases into which the crystal would decompose, in its place", "elemental Al", "solid BeS from the Materials Project", "solid La₂S₃ from the Materials Project", "solid La₉Al₅S₂₁ from the Materials Project"]}, "opposite_growth": {"chemical_potentials_from_elements_at_0_K_eV": {"Al": -2.98, "Be": -2.12}, "in_equilibrium_with": ["the phases into which the crystal would decompose, in its place", "solid BeS from the Materials Project", "solid La₂S₃ from the Materials Project", "solid La₉Al₅S₂₁ from the Materials Project", "solid La₁₀S₁₉ from the Materials Project"], "adds_to_formation_energy_eV": 0.99}}, "ground_state": {"method": "r²SCAN", "program": "our DFT code", "energy_above_hull_meV_per_atom": 66, "magnetic_order": "none"}, "notes_on_the_results": {"notes": ["Aligned by the mean electrostatic potential, HSE06's valence-band top lies 0.34 eV below r²SCAN's, and its conduction-band bottom 0.14 eV above r²SCAN's, whose gap is 2.53 eV with the supercell's settings. Unless it is said below, a deep level stays put while those edges move, so its depth changes by that edge's shift.", "The level (+1/0) is shallow: no deeper state of its electron was found by a search that began in PBEsol, and a hydrogen-like model with a calculated band mass of 1.1 free-electron masses binds it by roughly 0.047 eV.", "At a charge of +1, it has 4 S at 2.20 to 2.23 Å, where Be had 4 S at 2.10 to 2.13 Å.", "These energies put the crystal 65 meV per atom above its competing phases of other formulas, so it is taken as level with them, which narrows the chemical potentials' range or fixes them.", "Much of the conduction-band bottom lies on La, whose 4f levels r²SCAN misplaces, so the defect's levels are less sure than usual. At a charge of −1 the extra electrons spread widely from each of the search's usual starting structures that settled in PBEsol, whose conduction band lies too low. So four distorted starting structures were relaxed again at a k-point where that band lies 0.11 eV higher. None gave a settled structure with those electrons localised in the gap. A DX centre isn't ruled out.", "With the Fermi level less than 2.47 eV above the valence-band top its energy is below zero, so it would form until it had pushed the Fermi level back. No growth is in equilibrium with so unstable a crystal. Its own atoms' chemical potentials are on average 0.07 eV higher than those that are used, and one element's may be many times that, which would shift the formation energies, but not the levels.", "Only the nearest neighbours are listed, so longer bonds may be left out. HSE06 often makes so wide a gap too narrow, by a few tenths of an eV or, in the widest, by over 2 eV, so levels may lie further from one edge or both than is given, and one just inside the true gap may be missed. The edges' error also passes into the formation energies of charged states, and of those with a shallow or localised carrier.", "The remaining notes are on the crystal's structure and ground state.", "The crystal lies 66 meV per atom above another structure of this formula, one from the Materials Project in space group P6_3 too but with its atoms arranged differently."], "on_the_method": {"known_error": "This sort of defect wasn't checked systematically, but donors' levels deeper than 0.1 eV were 0.4 eV from measured ones on average, and anion vacancies' 0.6 eV; formation energies were 0.5 eV off for Schottky and Frenkel pairs, nearly all in halides, and a like calculation of neutral oxygen vacancies was 0.8 eV off."}}, "run_times": {"this_property": ["Our DFT code, r²SCAN single point (24 atoms, 36 k-points): 31 s on 4 vCPUs (Intel Xeon).", "Our DFT code, HSE06 single point with band energies (24 atoms, 36 k-points, bands at 2 k-points): 1.7 min on 32 vCPUs (AMD EPYC).", "Our DFT code, r²SCAN single point with band energies (24 atoms, 45 k-points, bands at 4 k-points): 39 s on 4 vCPUs (Intel Xeon).", "Our DFT code, r²SCAN DFPT Γ-point phonons, permittivity and Born charges with their ground state (24 atoms, 45 k-points, further k-points of its own for the field's response): 2.8 min on 16 vCPUs (Intel Xeon).", "pydefect, finite-size charge corrections, 10 runs: 2 s each on 4 vCPUs (AMD EPYC), summing to 20 s.", "Its runs, timed or not, include those on the perfect crystal, and any on an element, but not those behind its hull of competing phases."]}}